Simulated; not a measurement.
{"formula": "TbFeO3", "space_group": "Pnma", "property": "surface energy and band edges", "of": {"face": "(1 0 0)", "termination": "2 O, with Tb at 0.72 Å beneath it as cut"}, "method": {"name": "r²SCAN+U (U = 2.5 eV on Fe) on a slab, with HSE06 for the band edges that are marked so", "program": "our DFT code", "known_error": "Magnets with a gap are untested, and on ten faces of other crystals ionisation energies were on average 0.8 eV too low in r²SCAN and 0.4 eV off in HSE06, and up to 1.7 and 1.1 too low. No slab in those tests had a U."}, "notes": ["The slab was started in the crystal's magnetic order, and no other was tried at the face.", "The band edges are the crystal's own, and leave out the face's states in the gap.", "The moments are sizes, for each element's outermost atoms, however deep those lie. Each is within a sphere whose radius is about 0.4 of its atom's shortest bond, so a change in that bond at the face changes the value by that alone.", "The cut breaks 14.8 Tb–O (2.31 to 2.50 Å) and 9.9 Fe–O (2.03 Å) bonds per nm², for the two new faces together.", "With a U, the d or f electrons at a face may have several states, and no other was sought.", "The band edges leave out the 4f levels of Tb, which may really lie in the gap and set the ionisation energy or the affinity.", "The slab is bare and stoichiometric. A learned potential (PET-OMat) chose its cut and starting positions, from which r²SCAN+U relaxed it, with its middle held. A reconstruction may have been missed.", "The remaining notes are on the crystal's structure and ground state.", "Tb is calculated as trivalent, with its 4f electrons held in the core, so their moment and levels are left out. Its PAW file is pslibrary's, regenerated with an added f projector that was set by agreement with VASP.", "Tb's filled 4f level can really lie above the anions' bands, and narrow the gap greatly.", "In our tests on oxides, the gap in r²SCAN with a U missed measured ones by 0.5 eV on average, and was about as often too wide as too narrow.", "r²SCAN+U can choose the wrong magnetic order, or give one to a crystal that really has none."], "structure": {"cell": {"a": 5.61, "b": 7.638, "c": 5.297}, "sites": [["Tb", "4c", 0.0681, 0.25, 0.4812], ["Fe", "4a", 0, 0, 0], ["O", "4c", 0.462, 0.25, 0.6096], ["O", "8d", 0.1967, 0.5566, 0.6942]], "relaxed_in": "r²SCAN+U (U = 2.5 eV on Fe)", "starting_structure": "a measured one from the Crystallography Open Database", "slab": {"atoms": 60, "thickness_A": 16.8, "surface_cell": {"a": 5.3, "b": 7.64, "gamma": 90.0}}}, "values": {"surface_energy_J_per_m2": 1.39, "ionisation_energy_eV": 6.23, "electron_affinity_eV": 3.55, "ionisation_energy_hse06_eV": 6.86, "electron_affinity_hse06_eV": 3.22, "gap_at_face_eV": 2.44, "filled_surface_states_above_valence_top_eV": 0.24, "tensile_surface_stress_averaged_over_directions_N_per_m": 0.9, "outer_atoms_move_out_from_slab_middle_A": {"O": -0.24}, "moment_within_spheres_of_topmost_atoms_μB": {"Fe": 3.77}, "their_moment_within_spheres_in_the_crystal_μB": {"Fe": 3.93}}, "ground_state": {"method": "r²SCAN+U", "program": "our DFT code", "energy_above_hull_meV_per_atom": 0, "magnetic_order_without_4f_moments": "antiferromagnetic"}, "run_times": {"this_property": ["The learned potential PET-OMat, first guess at the structure, which DFT may not use (20 atoms): 10 s on 4 vCPUs (Intel Xeon).", "The learned potential PET-OMat, screening and relaxations of candidate slabs, 5 runs: from 99 s (at most 96 atoms, 1 face) to 4.1 min (at most 96 atoms, 11 faces) on 16 vCPUs (AMD EPYC), summing to 13 min.", "Our DFT code, r²SCAN+U relaxation in a fixed cell, 2 runs (40 atoms, spin-polarised, cell with vacuum, 5 steps): 5 s (9 k-points) and 6 s (12 k-points) on one H100 GPU.", "Our DFT code, r²SCAN+U single point, 3 runs (spin-polarised): from 16 s (20 atoms, 60 k-points) to 93 s (40 atoms, 12 k-points, cell with vacuum) on 4 vCPUs, summing to 2.8 min.", "Our DFT code, r²SCAN+U single point (40 atoms, 12 k-points, spin-polarised, cell with vacuum): 31 s on 16 vCPUs (AMD EPYC).", "Our DFT code, r²SCAN+U relaxation in a fixed cell, 4 runs (spin-polarised, cell with vacuum): from 77 s (60 atoms, 9 k-points, 6 steps) to 12 min (120 atoms, 12 k-points, 7 steps) on 16 vCPUs (AMD EPYC), summing to 19 min.", "Our DFT code, r²SCAN+U single point, 14 runs (spin-polarised): from 12 s (20 atoms, 4×4×4 k-mesh) to 28 min (60 atoms, 110 k-points, cell with vacuum) on 16 vCPUs, summing to 57 min.", "Our DFT code, r²SCAN+U single point with band energies, 3 runs (spin-polarised, cell with vacuum): from 2.0 min (60 atoms, 12 k-points, bands at 22 k-points) to 11 min (120 atoms, 15 k-points, bands at 22 k-points) on 16 vCPUs (AMD EPYC), summing to 16 min.", "Our DFT code, r²SCAN+U single point with band energies (20 atoms, 32 k-points, bands at 1 k-point, spin-polarised): 19 s on 4 vCPUs (AMD EPYC).", "Our DFT code, HSE06 single point with band energies (20 atoms, 32 k-points, bands at 1 k-point, spin-polarised): 1.9 min on 16 vCPUs (AMD EPYC).", "Our DFT code, HSE06 single point, 2 runs (40 atoms, 6 k-points, spin-polarised, cell with vacuum): 27 to 37 min each on 16 vCPUs (AMD EPYC).", "Our DFT code, HSE06 single point (80 atoms, 6 k-points, spin-polarised, cell with vacuum): 1.9 h on 32 vCPUs (AMD EPYC).", "Our DFT code, HSE06 single point, with its SCF unconverged (80 atoms, 6 k-points, spin-polarised, cell with vacuum): 18 min on 32 vCPUs (AMD EPYC).", "Together these used 118 vCPU-hours and 11 s of an H100.", "These runs were for 4 cuts of its faces together."]}}